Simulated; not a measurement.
{"formula": "AgIn5S8", "space_group": "P-42m", "property": "piezoelectric response", "method": {"name": "r²SCAN+rVV10, from the Berry phases and stresses of strained cells, the Born charges and the vibrations at Γ, at 0 K, with the response to a field in r²SCAN", "program": "dft", "known_error": "In our tests of r²SCAN on three crystals like wurtzite, d₃₃ was 2 to 20% from the measured one, and a soft crystal's coefficients, or those whose electrons' and atoms' parts largely cancel, can be much further off."}, "notes": ["The coefficients are the independent ones of one domain, in Voigt's notation, with x along a and y in the plane of a and b. e is for a held strain, and d for a free crystal. Both change sign in the inverted crystal.", "The remaining notes are on the crystal's structure and ground state.", "r²SCAN+rVV10 puts Cu's and Ag's filled d levels too high, so such a compound's gap is typically 0.6 to 1.1 eV too narrow, and can close."], "values": {"largest_longitudinal_e_C_per_m2": 0.37, "largest_longitudinal_d_pC_per_N": 8.5, "largest_shear_d_pC_per_N": 16.8, "size_of_hydrostatic_d_pC_per_N": 0.0, "largest_longitudinal_g_mV_m_per_N": 90.7, "largest_thickness_coupling_k2_percent": 2.4, "largest_shear_thickness_coupling_k2_percent": 5.3, "largest_clamped_film_e31f_C_per_m2": 0.34, "largest_harvesting_figure_GPa": 1.5, "e_C_per_m2": {"e14": -0.32, "e36": -0.34}, "d_pC_per_N": {"d14": -16.8, "d36": -10.4}, "elastic_constants_GPa": {"C11": 51.3, "C12": 38.0, "C13": 25.3, "C33": 39.8, "C44": 18.8, "C66": 32.8}}, "structure": {"cell": {"a": 5.57, "c": 11.335}, "sites": [["Ag", "1a", 0, 0, 0], ["In", "1b", 0.5, 0.5, 0.5], ["In", "4m", 0, 0.5, 0.2463], ["S", "4n", 0.2307, 0.2307, 0.3866], ["S", "4n", 0.271, 0.271, 0.8784]], "relaxed_in": "r²SCAN+rVV10", "starting_structure": "a calculated one from the Open Quantum Materials Database"}, "ground_state": {"method": "r²SCAN+rVV10", "program": "dft", "energy_above_hull_meV_per_atom": 64, "magnetic_order": "none"}, "notes_on_the_results": {"notes": ["The longitudinal e is largest in size along (x, y, z) = (0.58, 0.58, 0.58), at −0.37 C/m². Of that, +0.59 comes from the electrons with the atoms held, and −0.96 from the atoms' shifts.", "A plate's most nearly longitudinal thickness vibration has a coupling k² of up to 2.4%, with the plate's normal along (x, y, z) = (0.52, 0.52, 0.68). Along it, the static permittivity with the cell held is 9.8, and the stiffness against stretching is 62 GPa. A shear thickness vibration's k² is up to 5.3%, with the normal along the lattice's [110]. Its motion is along (x, y, z) = (0.00, 0.00, 1.00), with an e of 0.31 C/m² in size and a stiffness at zero field of 18.8 GPa. The static permittivity along that normal is 10.6.", "In a film that its substrate holds in the plane, the transverse coefficient e₃₁,f, which is the charge on its faces for a stretch in the plane, is up to 0.34 C/m² in size, with the film's normal along c. With that normal, e₃₁,f is −0.34 C/m² for a stretch along (x, y, z) = (0.71, 0.71, 0.00), against +0.34 for one across that. Of the −0.34, +0.47 comes from the electrons with the atoms held, and −0.81 from the atoms' shifts, to which the vibration at 291 cm⁻¹ (72% S and 27% In, by kinetic energy) gives −0.52. The harvesting figure e₃₁,f²/ε is up to 1.5 GPa, with the normal along c, where the film's relative permittivity is 8.8.", "In size, the largest longitudinal d is 8.5 pC/N, along (x, y, z) = (0.58, 0.58, 0.58). The largest voltage coefficient g of a plate with electrodes on its faces, which is d over the free crystal's permittivity, both along its normal, is 90.7 mV m/N, along (x, y, z) = (0.56, 0.56, 0.60). The largest shear coefficient of any cut is 16.8 pC/N in size, with the field along a, and the shear in the plane normal to the field. The crystal isn't polar, so an equal pressure on all sides gives no polarisation.", "The remaining notes are on the crystal's structure and ground state.", "The crystal lies 64 meV per atom above another structure of this formula, one from the Materials Project in space group F-43m."]}, "run_times": {"this_property": ["r²SCAN+rVV10 finite-difference Γ-point phonons with their ground state (14 atoms, 64 k-points): 99 s on 16 vCPUs (Intel Xeon).", "r²SCAN DFPT permittivity and Born charges with their ground state (14 atoms, 64 k-points, further k-points of its own for the field's response): 53 s on 16 vCPUs (Intel Xeon).", "r²SCAN+rVV10 single point with Berry-phase polarisation, 3 runs (14 atoms, 108 k-points): 29 to 36 s each on 4 vCPUs (Intel Xeon), summing to 1.7 min.", "r²SCAN+rVV10 single point with Berry-phase polarisation, 2 runs (14 atoms, 108 k-points): 17 to 21 s each on 16 vCPUs (Intel Xeon).", "Together these used 57 vCPU-minutes."]}}